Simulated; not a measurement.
{"material": "amorphous Zr₆₁Si₂₀Ta₁₉ oxide", "family": "optical oxide films and glasses", "design": {"base": "Zr", "second": "Si", "second_percent": 20, "third": "Ta", "third_percent": 19, "fourth": null, "fourth_percent": 0}, "nominal_atomic_percent": {"O": 67.69, "Si": 6.46, "Ta": 6.14, "Zr": 19.71}, "method": "One cell of this glass, which learned potentials quenched from the melt and DFT then relaxed. One cell's values scatter about the glass's. Springs kept the hot anions from pairing. So fast a quench leaves more disorder than a real glass has, and the composition may really crystallise or unmix. VASP then calculated the cells in r²SCAN+rVV10 at one k-point, without spin. A cell counts as relaxed if no force is over 0.15 eV/Å. A learned potential proposes how the ions follow a strain or a field, and directions in which it slides are pinned. That can leave one cell's modulus a fifth too high. The moduli are Voigt's averages, an upper bound. Neighbours are counted within 1.32 times the cation's usual distance to its three nearest anions, and their means are over the cations. The mean bond length averages each kind of bond's median. The formation energy is from the elements' crystals and molecules, whose runs had their own cutoff and k-meshes, with no correction. The electrons' responses are plain r²SCAN's. The spectrum is of independent electrons on a finer mesh, with the empty bands raised by HSE06's shift. Tauc's line is fitted where α is 30,000 to 200,000 per cm, and no gap is given where it ends well below the cells' lowest transitions. The index is at 633 nm, from ε∞ in a finite field, with that spectrum's dispersion.", "check_against_measurements": {"summary": "Against measurements on dense films and bulk glasses of oxides and oxynitrides, this method's mean error, and its root-mean-square error in a change, were: density 1% low and 5% (45 cases); Young's modulus 18% low and 21% (29 cases); index 1% high and 3% (34 cases); dielectric constant κ 3% low and 37% (76 cases); Tauc gap 13% low and 23% (31 cases, and 1 with no value). Over amorphous materials of all sorts, they were 1% high and 2% for 50 bond lengths, and 1% high and 13% for 53 coordination numbers. No formation energy or thermal conductivity was compared.", "properties": {"density": {"bar": "met", "least_change_taken_as_resolved": "12%"}, "Young's modulus": {"bar": "missed, with an error in a change of 21% (23% among films), against a bar of 11% and 64% for predicting no change", "least_change_taken_as_resolved": "26%"}, "refractive index": {"bar": "missed, with an error in a change of 4.1% among films, against a bar of 3.5% and 19% for predicting no change", "least_change_taken_as_resolved": "7%"}, "dielectric constant κ": {"bar": "missed, with an error in a change of 37% (45% among films), against a bar of 15% and 90% for predicting no change", "least_change_taken_as_resolved": "57%"}, "Tauc gap": {"bar": "missed, with an error in a change of 23%, against a bar of 9% and 39% for predicting no change", "least_change_taken_as_resolved": "26%"}, "mean bond length": {"bar": "missed, with an error in a change of 2.7% among films, against a bar of 2% and 22% for predicting no change", "least_change_taken_as_resolved": "4%"}, "mean coordination number": {"bar": "missed, with an error in a change of 13% (15% among films), against a bar of 10% and 69% for predicting no change", "least_change_taken_as_resolved": "17%"}}}, "known_limit": "In the comparison with measurements, five of nine films with much La or Zr had a calculated κ of 1.6 to 1.8 times the measured one, though two of LaLuO₃ had a third too little. So a rise in κ that comes from adding either may not be real.", "atoms_in_the_cell": {"O": 67, "Si": 6, "Ta": 6, "Zr": 20}, "density_g_per_cm3": 5.273, "youngs_modulus_gpa": 103.602, "mean_coordination": 5.812, "mean_bond_length_angstrom": 2.032, "formation_energy_ev_per_atom": -3.365, "static_dielectric_constant": 16.738, "refractive_index": 2.023, "tauc_gap_ev": 5.213, "bulk_modulus_gpa": 93.616, "shear_modulus_gpa": 39.376, "electronic_dielectric_constant": 3.959, "hse06_gap_between_levels_at_gamma_ev": 5.112, "failures": [], "structure_from_the_learned_potential": {"cubic_cell_side_angstrom": 10.949, "positions_angstrom": {"O": [[6.552, 6.102, 3.701], [10.342, 10.576, 7.477], [5.456, 10.671, 9.963], [9.619, 3.647, 4.795], [2.423, 2.983, 7.069], [2.349, 0.05, 10.09], [9.962, 1.633, 2.097], [1.991, 2.444, 0.336], [7.933, 3.882, 10.013], [9.65, 4.429, 2.467], [0.529, 8.251, 6.207], [0.649, 1.666, 4.349], [5.311, 0.134, 1.995], [6.032, 9.762, 5.078], [1.592, 4.165, 5.04], [7.842, 8.34, 3.013], [4.001, 0.775, 8.111], [6.82, 1.507, 10.871], [8.265, 6.475, 1.576], [1.879, 4.118, 9.317], [3.039, 2.376, 3.566], [1.099, 3.866, 2.281], [4.003, 9.025, 0.165], [10.465, 3.65, 10.653], [2.253, 6.177, 3.809], [4.82, 2.833, 9.59], [6.341, 10.545, 7.532], [8.16, 10.13, 10.38], [10.192, 6.932, 3.408], [8.576, 8.616, 8.021], [10.594, 5.59, 5.943], [5.104, 1.248, 4.167], [2.826, 0.465, 5.657], [6.222, 8.006, 8.984], [2.972, 0.507, 2.183], [5.723, 6.829, 6.454], [7.968, 1.772, 8.209], [8.959, 6.826, 10.106], [7.729, 1.168, 4.426], [9.734, 10.156, 4.809], [7.985, 10.765, 2.013], [4.243, 9.204, 7.145], [4.269, 7.444, 2.507], [0.692, 10.844, 1.415], [0.85, 1.681, 8.561], [4.833, 2.617, 1.717], [6.629, 8.597, 0.619], [2.814, 5.387, 0.481], [1.842, 7.879, 0.221], [8.158, 8.46, 5.638], [2.024, 8.721, 2.867], [0.749, 6.489, 8.58], [0.043, 5.847, 0.614], [9.871, 8.607, 1.327], [7.929, 4.896, 6.456], [2.535, 5.947, 6.529], [10.156, 3.745, 7.535], [1.841, 9.598, 8.104], [10.75, 9.417, 10.087], [3.436, 7.57, 8.912], [4.277, 4.661, 5.004], [5.565, 5.752, 0.503], [3.321, 8.109, 5.053], [10.091, 0.905, 10.147], [7.55, 3.604, 1.594], [5.829, 1.876, 6.413], [6.783, 3.426, 4.327]], "Si": [[6.392, 1.993, 4.897], [4.302, 1.393, 2.674], [3.015, 7.669, 3.542], [9.429, 4.472, 6.211], [9.158, 7.605, 2.371], [2.825, 5.25, 5.062]], "Ta": [[7.844, 8.337, 9.778], [1.326, 4.268, 0.379], [2.169, 2.144, 5.247], [6.5, 10.629, 0.666], [0.552, 10.807, 8.969], [9.87, 9.131, 6.36]], "Zr": [[9.708, 10.698, 0.846], [9.411, 2.589, 9.169], [0.02, 5.139, 3.776], [8.985, 4.885, 0.485], [6.234, 7.001, 2.01], [5.956, 3.435, 0.315], [7.815, 9.999, 4.14], [1.191, 1.735, 2.293], [0.127, 7.387, 10.26], [2.322, 9.691, 1.191], [3.77, 7.0, 10.768], [2.495, 8.012, 6.909], [8.63, 2.798, 3.109], [6.135, 1.277, 8.711], [6.535, 8.537, 6.925], [2.779, 2.19, 9.152], [6.212, 5.276, 5.369], [4.738, 0.018, 6.143], [1.123, 4.767, 7.538], [3.799, 9.776, 9.141]]}}, "structure_relaxed_by_dft": {"cubic_cell_side_angstrom": 10.934, "positions_angstrom": {"O": [[6.545, 6.102, 3.719], [10.334, 10.556, 7.464], [5.469, 10.644, 9.927], [9.598, 3.641, 4.788], [2.413, 2.981, 7.061], [2.337, 0.065, 10.07], [9.95, 1.63, 2.078], [1.981, 2.44, 0.337], [7.922, 3.865, 9.995], [9.635, 4.42, 2.46], [0.536, 8.229, 6.204], [0.627, 1.661, 4.34], [5.303, 0.145, 2.006], [6.003, 9.741, 5.065], [1.58, 4.15, 5.021], [7.829, 8.323, 3.01], [3.994, 0.775, 8.093], [6.801, 1.507, 10.869], [8.263, 6.455, 1.585], [1.889, 4.111, 9.311], [3.027, 2.373, 3.567], [1.102, 3.867, 2.274], [4.01, 9.031, 0.155], [10.457, 3.652, 10.624], [2.258, 6.154, 3.783], [4.809, 2.824, 9.585], [6.335, 10.533, 7.509], [8.142, 10.126, 10.37], [10.183, 6.934, 3.42], [8.577, 8.605, 8.019], [10.573, 5.587, 5.93], [5.09, 1.262, 4.176], [2.807, 0.448, 5.651], [6.211, 7.982, 8.973], [2.971, 0.509, 2.177], [5.677, 6.813, 6.456], [7.978, 1.744, 8.197], [8.955, 6.807, 10.099], [7.71, 1.169, 4.426], [9.714, 10.144, 4.792], [7.969, 10.748, 2.019], [4.246, 9.192, 7.133], [4.25, 7.436, 2.472], [0.699, 10.827, 1.4], [0.829, 1.687, 8.549], [4.822, 2.635, 1.721], [6.619, 8.579, 0.611], [2.828, 5.395, 0.463], [1.852, 7.885, 0.212], [8.133, 8.445, 5.633], [2.002, 8.708, 2.872], [0.745, 6.471, 8.581], [0.061, 5.839, 0.623], [9.86, 8.59, 1.325], [7.91, 4.878, 6.475], [2.524, 5.93, 6.509], [10.15, 3.732, 7.514], [1.845, 9.576, 8.095], [10.712, 9.405, 10.068], [3.429, 7.551, 8.889], [4.269, 4.622, 5.005], [5.587, 5.738, 0.504], [3.334, 8.081, 5.036], [10.085, 0.896, 10.137], [7.539, 3.605, 1.584], [5.827, 1.893, 6.419], [6.778, 3.433, 4.309]], "Si": [[6.383, 2.007, 4.899], [4.294, 1.408, 2.674], [3.007, 7.653, 3.526], [9.413, 4.463, 6.205], [9.15, 7.59, 2.375], [2.82, 5.228, 5.045]], "Ta": [[7.835, 8.323, 9.778], [1.333, 4.28, 0.373], [2.148, 2.133, 5.246], [6.489, 10.63, 0.664], [0.559, 10.789, 8.96], [9.858, 9.108, 6.35]], "Zr": [[9.697, 10.684, 0.852], [9.428, 2.571, 9.146], [0.024, 5.133, 3.766], [8.973, 4.875, 0.475], [6.24, 6.995, 2.026], [5.939, 3.471, 0.316], [7.797, 9.992, 4.135], [1.185, 1.735, 2.286], [0.134, 7.389, 10.254], [2.331, 9.681, 1.203], [3.801, 7.004, 10.743], [2.509, 7.995, 6.898], [8.612, 2.796, 3.104], [6.136, 1.281, 8.696], [6.511, 8.524, 6.925], [2.775, 2.19, 9.148], [6.195, 5.262, 5.386], [4.725, 0.026, 6.125], [1.119, 4.762, 7.535], [3.792, 9.775, 9.123]]}}, "run_times": ["melt and quench on the learned potential PET-MAD-S 1.6 (with VASP's single points, to correct its pressure), 6 runs (96 to 102 atoms): 4,011 to 5,627 s each on 4 vCPUs (AMD EPYC, Intel Xeon).", "r²SCAN+rVV10 relaxation in VASP, 6 runs (96 to 102 atoms): 279 to 871 s each on 16 vCPUs (AMD EPYC, Intel Xeon).", "r²SCAN response to a field in VASP, 4 runs (99 to 102 atoms): 972 to 2,328 s each on 16 vCPUs (AMD EPYC, Intel Xeon).", "r²SCAN+rVV10 force constants in VASP, 4 runs (99 to 102 atoms): 443 to 729 s each on 16 vCPUs (AMD EPYC, Intel Xeon).", "r²SCAN+rVV10 elastic constants in VASP, 6 runs (96 to 102 atoms): 641 to 1,389 s each on 16 vCPUs (AMD EPYC, Intel Xeon).", "HSE06 levels in VASP, 4 runs (99 to 102 atoms): 167 to 267 s each on 16 vCPUs (AMD EPYC, Intel Xeon).", "r²SCAN optical spectrum in VASP, 4 runs (99 to 102 atoms): 352 to 960 s each on 16 vCPUs (AMD EPYC, Intel Xeon).", "r²SCAN response to a field in VASP (again, by damped steps, as the Born charges had missed their sum rule) (99 atoms): 1,782 s on 16 vCPUs (Intel Xeon)."]}